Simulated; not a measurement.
{"formula": "Y3CuAl3Sn2", "space_group": "P-62m", "property": "electric field gradients and quadrupole couplings", "method": {"name": "r²SCAN", "program": "dft", "known_error": "In our tests on 74 crystals, 83 quadrupole couplings of various elements lay typically 10% from the measured ones, and within 25% four times in five, though small ones can be far off."}, "notes": ["The gradients are for atoms at rest. Vzz is the tensor's principal value of largest size. A coupling is the size of eQVzz/h, for the isotope's tabulated quadrupole moment Q (Stone, IAEA, INDC(NDS)-0833, 2021).", "Spin–orbit coupling is left out, which can move the gradients at and beside Sn. In our tests it moved some heavy elements' by next to nothing, and Bi's in Bi₂Se₃ by over half."], "caution": "Some of these results are doubtful; see the notes after them.", "values": {"sites": {"Y": {"Vzz_1e21_V_per_m2": 1.46, "asymmetry": 0.38}, "Cu": {"Vzz_1e21_V_per_m2": -1.47, "asymmetry": 0.0, "Vzz_axis": "along c", "isotope": "63Cu", "quadrupole_coupling_size_MHz": 7.83, "highest_NQR_line_MHz": 3.92}, "Al": {"Vzz_1e21_V_per_m2": 1.29, "asymmetry": 0.52, "isotope": "27Al", "quadrupole_coupling_size_MHz": 4.59, "highest_NQR_line_MHz": 1.31}, "Sn": {"Vzz_1e21_V_per_m2": -14.7, "asymmetry": 0.0}}}, "structure": {"cell": {"a": 7.285, "c": 4.271}, "sites": [["Y", "3f", 0.3866, 0, 0], ["Cu", "1a", 0, 0, 0], ["Al", "3g", 0.7788, 0, 0.5], ["Sn", "2d", "1/3", "2/3", 0.5]], "relaxed_in": "r²SCAN", "starting_structure": "a calculated one from the Alexandria database"}, "ground_state": {"method": "r²SCAN", "program": "dft", "energy_above_hull_meV_per_atom": 30, "magnetic_order": "none"}, "notes_on_the_results": {"notes": ["By Löwdin's projections, Cu's d orbitals hold 9.68 electrons, and dxy + dx²−y² − (dxz + dyz)/2 − dz² is +0.01, with z along the axis of Vzz. These counts move charge from anions to cations, so they compare only between sites with like neighbours, and to about 0.03 electron. A positive imbalance makes Vzz more positive, but uneven p orbitals, which aren't counted, often outweigh it.", "At Y, Al and Sn, a coarser mesh of k-points may change the gradient by up to a quarter, or by 0.04 × 10²¹ V/m² where it is small."]}, "run_times": {"this_property": ["r²SCAN single point with electric field gradients (9 atoms, 2,299 k-points): 15 s on 16 vCPUs (AMD EPYC).", "r²SCAN single point with electric field gradients (9 atoms, 1,215 k-points): 35 s on 4 vCPUs (AMD EPYC).", "r²SCAN single point (9 atoms, 588 k-points): 28 s on 4 vCPUs (AMD EPYC).", "Together these used 8.2 vCPU-minutes."]}}